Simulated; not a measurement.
{"material": "SrZrO₃/Ba₀.₅Sr₀.₅Zr₀.₅Sn₀.₅O₃ on SrZrO₃(001)", "family": "junctions of perovskite oxides", "design": {"substrate": "SrZrO3", "face": "001", "first": "SrZrO3", "second": "Ba0.5Sr0.5Zr0.5Sn0.5O3"}, "junction": "SrZrO₃/Ba₀.₅Sr₀.₅Zr₀.₅Sn₀.₅O₃ on SrZrO₃(001)", "structure": "perovskite", "substrate": "SrZrO₃", "face": "(001)", "method": {"program": "dft", "version": "0.2.0 for most permittivities and relaxations of superlattices", "settings": "PAW at 520 eV. Each layer is relaxed in r²SCAN as a strained bulk crystal. Its band edges are those of a dielectric-dependent hybrid, which is PBE0 with its share of exact exchange set once to the inverse of the layer's electronic permittivity in r²SCAN. r²SCAN adds the shifts from a finer k-mesh and from spin–orbit coupling. The potentials at the atoms of an r²SCAN superlattice line up the two layers, whose middles are held while the interfaces relax, and the barriers are the mean of its two interfaces'."}, "check_against_measurements": {"summary": "The barrier for holes was compared with five measured junctions (Schafranek et al., 2011; Treske et al., 2015; Baniecki et al., 2017; Kim et al., 2019; Hoffmann et al., 2026), which are too few for a verdict. Two of the five are photoemission values that their authors think 0.3 and 0.4 eV too small, and two more junctions were left out since laboratories disagree. Its mean error was 0.58 eV in a value, more than the measured values' mean size of 0.34 eV, and 0.43 eV in a change between two junctions, which beats predicting no change (0.73 eV) only through one of the five. Two barriers calculated as 1.1 eV were measured as 0.16 and 0.30 eV, and one calculated as −0.54 eV as 0.15 eV. HSE06, which hadn't been chosen beforehand, did better on the same five, with 0.37 eV in a value and 0.16 eV in a change. The barrier for electrons did worse than predicting no change, with a mean error of 1.2 eV on six junctions, whose values were derived from valence offsets and gaps, or from tunnelling fits that their authors call underestimates (Kim et al., 2017 and 2019; Cho et al., 2021). Alloys and the gaps are unchecked.", "properties": {"barrier for holes": {"bar": "missed, with too few cases, an error in a change of 0.43 eV, against a bar of 0.35 and 0.73 for predicting no change, and an error in a value of 0.58 eV, against a bar of 0.17", "least_change_taken_as_resolved": "0.75 eV"}}, "failed": {"barrier for electrons": "an error in a change of 0.83 eV, against a bar of 0.13 and 0.27 for predicting no change"}}, "warnings": "An alloy is one small ordered cell, the interfaces are undoped, and the atoms don't vibrate. Whether a layer could be grown, or would relax its strain, separate or take another structure, is untested. Each bulk layer keeps a centre of inversion, so a ferroelectric is calculated unpolarised. The superlattice's free planes can polarise. In five junctions with a titanate, barring their moves in the plane changed the r²SCAN line-up by up to 0.05 eV. Relaxed in the DFT code's r²SCAN, eleven alloys' lattice constants lay from 0.1% below to 0.8% above the interpolated ones, so an alloy's strains can be out by that much. Two B cations in equal amounts are in rock-salt order, whose gap may be far from a random alloy's. The layers share an AO plane at one interface and a BO₂ plane at the other, and the barriers are the mean of the two. Those planes leave no charge even where the cations' valences differ, so any electron gas is left out.", "definitions": "The barrier for electrons is the second layer's conduction edge less the first's, and that for holes is the first's valence edge less the second's. Of the four methods, the last is the result, and the only one that the check against measurements speaks of. The substrate only sets the lattice in the plane. Strain is positive under tension, against a lattice that in an alloy is interpolated linearly between calculated ones.", "barriers_from_the_first_layer_into_the_second_eV": {"r²SCAN": {"electrons": 0.59, "holes": -0.009}, "HSE06": {"electrons": 0.595, "holes": 0.035}, "dielectric-dependent hybrid": {"electrons": 0.615, "holes": 0.064}, "that hybrid with spin–orbit coupling": {"electrons": 0.624, "holes": 0.062}}, "calculated_alignment": "between straddling and staggered, as one barrier is under 0.1 eV", "layers": [{"material": "SrZrO₃", "is_an_ordered_model_of_an_alloy": false, "strains_along_the_cell_vectors_in_the_plane_percent": [0.0, 0.0], "principal_strains_in_the_plane_percent": [0.0, 0.0], "strain_along_the_growth_percent": -0.1, "mean_bonds_A": {"Zr–O": 2.1}, "mean_B_O_B_angles_degrees": {"in the plane": 156.2, "across the plane": 155.5}, "electronic_permittivity_r2scan": 4.25, "share_of_exact_exchange": 0.236, "orbitals_of_the_edges_r2scan": {"valence": {"O 2p": 0.979, "Sr 5s": 0.009}, "conduction": {"O 2p": 0.024, "Zr 4d": 0.976}}, "gap_eV": {"r²SCAN": 4.283, "HSE06": 5.302, "dielectric-dependent hybrid": 5.932, "that hybrid with spin–orbit coupling": 5.925}, "structure_before_relaxing_A": {"symbols": ["O", "O", "O", "O", "O", "O", "O", "O", "O", "O", "O", "O", "Zr", "Zr", "Zr", "Zr", "Sr", "Sr", "Sr", "Sr"], "cell": [[5.812, 0.0, 0.0], [0.0, 5.812, 0.0], [0.0, 0.0, 8.22]], "positions": [[1.3077, 1.5983, -0.205485], [4.2137, 1.3077, 0.205485], [1.5983, 4.5043, -0.205485], [4.5043, 4.2137, 0.205485], [0.290621, 0.0, 2.055], [2.615379, 2.906, 2.055], [1.3077, 1.5983, 4.315485], [4.2137, 1.3077, 3.904515], [1.5983, 4.5043, 4.315485], [4.5043, 4.2137, 3.904515], [-0.290621, 0.0, 6.165], [3.196621, 2.906, 6.165], [0.0, 0.0, 0.0], [2.906, 2.906, 0.0], [0.0, 0.0, 4.11], [2.906, 2.906, 4.11], [2.906, 0.0, 2.055], [0.0, 2.906, 2.055], [2.906, 0.0, 6.165], [0.0, 2.906, 6.165]]}, "structure_after_relaxing_A": {"symbols": ["O", "O", "O", "O", "O", "O", "O", "O", "O", "O", "O", "O", "Zr", "Zr", "Zr", "Zr", "Sr", "Sr", "Sr", "Sr"], "cell": [[5.812, 0.0, 0.0], [0.0, 5.812, 0.0], [0.0, 0.0, 8.211578]], "positions": [[1.249176, 1.657868, 7.889033], [4.155176, 1.248132, 0.322545], [1.656824, 4.563868, 7.889033], [4.562824, 4.154132, 0.322545], [0.433001, 0.10454, 2.052894], [2.472999, 3.01054, 2.052894], [1.249176, 1.657868, 4.428333], [4.155176, 1.248132, 3.783244], [1.656824, 4.563868, 4.428333], [4.562824, 4.154132, 3.783244], [5.378999, -0.10454, 6.158683], [3.339001, 2.80146, 6.158683], [0.0, 0.0, 0.0], [2.906, 2.906, 0.0], [0.0, 0.0, 4.105789], [2.906, 2.906, 4.105789], [2.941757, -0.168638, 2.052894], [-0.035757, 2.737362, 2.052894], [2.870243, 0.168638, 6.158683], [0.035757, 3.074638, 6.158683]]}}, {"material": "Ba₀.₅Sr₀.₅Zr₀.₅Sn₀.₅O₃", "is_an_ordered_model_of_an_alloy": true, "strains_along_the_cell_vectors_in_the_plane_percent": [-0.33, -0.33], "principal_strains_in_the_plane_percent": [-0.33, -0.33], "strain_along_the_growth_percent": 0.27, "mean_bonds_A": {"Zr–O": 2.086, "Sn–O": 2.06}, "mean_B_O_B_angles_degrees": {"in the plane": 168.6, "across the plane": 165.5}, "electronic_permittivity_r2scan": 4.14, "share_of_exact_exchange": 0.242, "orbitals_of_the_edges_r2scan": {"valence": {"O 2p": 0.995}, "conduction": {"O 2s": 0.141, "O 2p": 0.108, "Zr 5s": 0.011, "Zr 4d": 0.386, "Sn 5s": 0.35}}, "gap_eV": {"r²SCAN": 4.864, "HSE06": 5.931, "dielectric-dependent hybrid": 6.61, "that hybrid with spin–orbit coupling": 6.611}, "structure_before_relaxing_A": {"symbols": ["O", "O", "O", "O", "O", "O", "O", "O", "O", "O", "O", "O", "Zr", "Sn", "Sn", "Zr", "Ba", "Sr", "Ba", "Sr"], "cell": [[5.812, 0.0, 0.0], [0.0, 5.812, 0.0], [0.0, 0.0, 8.262164]], "positions": [[1.3077, 1.5983, -0.206561], [4.2137, 1.3077, 0.206561], [1.5983, 4.5043, -0.206561], [4.5043, 4.2137, 0.206561], [0.29059, 0.0, 2.065541], [2.61541, 2.906, 2.065541], [1.3077, 1.5983, 4.337643], [4.2137, 1.3077, 3.924521], [1.5983, 4.5043, 4.337643], [4.5043, 4.2137, 3.924521], [-0.29059, 0.0, 6.196623], [3.19659, 2.906, 6.196623], [0.0, 0.0, 0.0], [2.906, 2.906, 0.0], [0.0, 0.0, 4.131082], [2.906, 2.906, 4.131082], [2.906, 0.0, 2.065541], [0.0, 2.906, 2.065541], [2.906, 0.0, 6.196623], [0.0, 2.906, 6.196623]]}, "structure_after_relaxing_A": {"symbols": ["O", "O", "O", "O", "O", "O", "O", "O", "O", "O", "O", "O", "Zr", "Sn", "Sn", "Zr", "Ba", "Sr", "Ba", "Sr"], "cell": [[5.812, 0.0, 0.0], [0.0, 5.812, 0.0], [0.000346, 0.000689, 8.268627]], "positions": [[1.347318, 1.579737, 8.013416], [4.273621, 1.38565, 0.003762], [1.538724, 4.42704, 8.264864], [4.465028, 4.232952, 0.255211], [0.148693, 0.215622, 2.079488], [2.68544, 2.762791, 2.05484], [1.326103, 1.560445, 4.389525], [4.290699, 1.367117, 4.128541], [1.521646, 4.445573, 4.140085], [4.486243, 4.252244, 3.879101], [5.663652, -0.214933, 6.189138], [3.126905, 3.049898, 6.213787], [-0.0, 0.0, -0.0], [2.906, 2.906, -0.0], [0.000173, 0.000345, 4.134313], [2.906173, 2.906345, 4.134313], [2.931878, -0.026559, 2.066965], [0.033908, 2.869424, 2.066833], [2.880467, 0.027248, 6.201662], [-0.033563, 2.943265, 6.201794]]}}], "superlattice": {"thicknesses_A": {"Ba₀.₅Sr₀.₅Zr₀.₅Sn₀.₅O₃": 22.7, "SrZrO₃": 26.7}, "atoms_held": [1, 3, 6, 8, 11, 14, 17, 20, 23, 26, 29, 31, 34, 36, 39, 42, 45, 48, 51, 53, 56, 59, 63, 66, 70, 73, 76, 79, 82, 85, 89, 92, 95, 98, 102, 105, 108, 111, 115, 118], "structure_before_relaxing_A": {"symbols": ["O", "O", "O", "O", "O", "O", "O", "O", "O", "O", "O", "O", "O", "O", "O", "O", "O", "O", "O", "O", "O", "O", "O", "O", "O", "O", "O", "O", "O", "O", "O", "O", "O", "Zr", "Zr", "Zr", "Sn", "Sn", "Sn", "Sn", "Sn", "Zr", "Zr", "Zr", "Ba", "Ba", "Ba", "Sr", "Sr", "Sr", "Ba", "Ba", "Sr", "Sr", "Sr", "O", "O", "O", "O", "O", "O", "O", "O", "O", "O", "O", "O", "O", "O", "O", "O", "O", "O", "O", "O", "O", "O", "O", "O", "O", "O", "O", "O", "O", "O", "O", "O", "O", "O", "O", "O", "O", "O", "O", "Zr", "Zr", "Zr", "Zr", "Zr", "Zr", "Zr", "Zr", "Zr", "Zr", "Zr", "Zr", "Zr", "Sr", "Sr", "Sr", "Sr", "Sr", "Sr", "Sr", "Sr", "Sr", "Sr", "Sr", "Sr", "Sr"], "cell": [[5.812, 0.0, 0.0], [0.0, 5.812, 0.0], [0.000952, 0.001895, 49.426353]], "positions": [[1.347924, 1.580943, 49.171142], [1.347318, 1.579737, 8.013416], [1.347664, 1.580426, 16.282043], [4.273967, 1.386339, 8.272389], [4.274313, 1.387028, 16.541016], [1.53933, 4.428246, 49.42259], [1.538724, 4.42704, 8.264864], [1.53907, 4.427729, 16.533491], [4.465374, 4.233641, 8.523838], [4.46572, 4.23433, 16.792465], [0.148693, 0.215622, 2.079488], [0.149039, 0.216311, 10.348115], [0.149385, 0.217, 18.616742], [2.68544, 2.762791, 2.05484], [2.685786, 2.76348, 10.323467], [2.686132, 2.764169, 18.592094], [1.326103, 1.560445, 4.389525], [1.326449, 1.561134, 12.658152], [1.326795, 1.561823, 20.926779], [4.290699, 1.367117, 4.128541], [4.291045, 1.367806, 12.397168], [4.291391, 1.368495, 20.665795], [1.521646, 4.445573, 4.140085], [1.521992, 4.446262, 12.408712], [1.522338, 4.446951, 20.677339], [4.486243, 4.252244, 3.879101], [4.486589, 4.252933, 12.147728], [4.486935, 4.253622, 20.416355], [5.663652, 5.597067, 6.189138], [5.663998, 5.597756, 14.457765], [3.126905, 3.049898, 6.213787], [3.127251, 3.050587, 14.482414], [3.127597, 3.051276, 22.751041], [0.0, -0.0, 0.0], [0.000346, 0.000689, 8.268627], [0.000692, 0.001378, 16.537254], [2.906346, 2.906689, 8.268627], [2.906692, 2.907378, 16.537254], [0.000173, 0.000345, 4.134313], [0.000519, 0.001034, 12.40294], [0.000865, 0.001723, 20.671567], [2.906173, 2.906345, 4.134313], [2.906519, 2.907034, 12.40294], [2.906865, 2.907723, 20.671567], [2.931878, 5.785441, 2.066965], [2.932224, 5.78613, 10.335592], [2.93257, 5.786819, 18.604219], [0.033908, 2.869424, 2.066833], [0.034254, 2.870113, 10.33546], [0.0346, 2.870802, 18.604087], [2.880467, 0.027248, 6.201662], [2.880813, 0.027937, 14.470289], [5.778437, 2.943265, 6.201794], [5.778783, 2.943954, 14.470421], [5.779129, 2.944643, 22.739048], [1.250128, 1.659763, 24.469074], [1.250128, 1.659763, 32.680652], [1.250128, 1.659763, 40.89223], [4.156128, 1.250027, 25.114164], [4.156128, 1.250027, 33.325742], [4.156127, 1.250027, 41.53732], [4.155176, 1.248132, 0.322545], [1.657776, 4.565763, 24.469074], [1.657776, 4.565763, 32.680652], [1.657776, 4.565763, 40.89223], [4.563776, 4.156027, 25.114164], [4.563776, 4.156027, 33.325742], [4.563776, 4.156027, 41.53732], [4.562824, 4.154132, 0.322545], [0.433953, 0.106435, 26.844513], [0.433953, 0.106435, 35.056091], [0.433953, 0.106435, 43.267669], [2.473951, 3.012435, 26.844513], [2.473951, 3.012435, 35.056091], [2.473951, 3.012435, 43.267669], [1.250128, 1.659763, 29.219952], [1.250128, 1.659763, 37.43153], [1.250128, 1.659763, 45.643108], [4.156128, 1.250027, 28.574863], [4.156128, 1.250027, 36.786441], [4.156128, 1.250027, 44.998019], [1.657775, 4.565763, 29.219952], [1.657776, 4.565763, 37.43153], [1.657776, 4.565763, 45.643108], [4.563776, 4.156027, 28.574863], [4.563776, 4.156027, 36.786441], [4.563776, 4.156027, 44.998019], [5.379951, 5.709355, 22.738724], [5.379951, 5.709355, 30.950302], [5.379951, 5.709355, 39.16188], [5.379951, 5.709355, 47.373458], [3.339952, 2.803355, 30.950302], [3.339952, 2.803355, 39.16188], [3.339952, 2.803355, 47.373458], [0.000952, 0.001895, 24.791619], [0.000952, 0.001895, 33.003197], [0.000952, 0.001895, 41.214775], [2.906952, 2.907895, 24.791619], [2.906952, 2.907895, 33.003197], [2.906952, 2.907895, 41.214775], [2.906, 2.906, 0.0], [0.000952, 0.001895, 28.897408], [0.000952, 0.001895, 37.108986], [0.000952, 0.001895, 45.320564], [2.906952, 2.907895, 28.897408], [2.906952, 2.907895, 37.108986], [2.906952, 2.907895, 45.320564], [2.942708, 5.645257, 26.844513], [2.942708, 5.645257, 35.056091], [2.942708, 5.645257, 43.267669], [5.777195, 2.739257, 26.844513], [5.777194, 2.739257, 35.056091], [5.777194, 2.739257, 43.267669], [2.871194, 0.170533, 22.738724], [2.871194, 0.170533, 30.950302], [2.871194, 0.170533, 39.16188], [2.871194, 0.170533, 47.373458], [0.036709, 3.076533, 30.950302], [0.036709, 3.076533, 39.16188], [0.036709, 3.076533, 47.373458]]}, "structure_after_relaxing_A": {"symbols": ["O", "O", "O", "O", "O", "O", "O", "O", "O", "O", "O", "O", "O", "O", "O", "O", "O", "O", "O", "O", "O", "O", "O", "O", "O", "O", "O", "O", "O", "O", "O", "O", "O", "Zr", "Zr", "Zr", "Sn", "Sn", "Sn", "Sn", "Sn", "Zr", "Zr", "Zr", "Ba", "Ba", "Ba", "Sr", "Sr", "Sr", "Ba", "Ba", "Sr", "Sr", "Sr", "O", "O", "O", "O", "O", "O", "O", "O", "O", "O", "O", "O", "O", "O", "O", "O", "O", "O", "O", "O", "O", "O", "O", "O", "O", "O", "O", "O", "O", "O", "O", "O", "O", "O", "O", "O", "O", "O", "O", "Zr", "Zr", "Zr", "Zr", "Zr", "Zr", "Zr", "Zr", "Zr", "Zr", "Zr", "Zr", "Zr", "Sr", "Sr", "Sr", "Sr", "Sr", "Sr", "Sr", "Sr", "Sr", "Sr", "Sr", "Sr", "Sr"], "cell": [[5.812, 0.0, 0.0], [0.0, 5.812, 0.0], [0.000952, 0.001895, 49.426353]], "positions": [[1.273737, 1.645144, 49.129221], [1.347318, 1.579737, 8.013416], [1.352339, 1.565164, 16.282842], [4.273967, 1.386339, 8.272389], [4.286283, 1.406138, 16.59856], [1.673743, 4.570825, 49.164058], [1.538724, 4.42704, 8.264864], [1.516281, 4.412044, 16.479386], [4.465374, 4.233641, 8.523838], [4.442447, 4.247909, 16.791001], [0.214142, 0.156742, 2.08213], [0.149039, 0.216311, 10.348115], [0.213946, 0.157039, 18.626071], [2.599844, 2.836271, 2.065646], [2.685786, 2.76348, 10.323467], [2.60972, 2.833198, 18.597183], [1.353742, 1.516389, 4.400155], [1.326449, 1.561134, 12.658152], [1.328499, 1.580943, 20.964075], [4.324598, 1.399365, 4.065913], [4.291045, 1.367806, 12.397168], [4.259927, 1.33962, 20.530433], [1.470085, 4.392587, 4.222457], [1.521992, 4.446262, 12.408712], [1.590636, 4.518907, 20.901588], [4.442468, 4.277789, 3.891504], [4.486589, 4.252933, 12.147728], [4.547417, 4.21365, 20.387226], [5.636167, 5.618787, 6.192889], [5.663998, 5.597756, 14.457765], [3.143562, 3.029134, 6.2216], [3.127251, 3.050587, 14.482414], [3.283301, 2.891757, 22.727519], [-0.005097, 0.016022, -0.017091], [0.000346, 0.000689, 8.268627], [0.003243, -0.011578, 16.541442], [2.906346, 2.906689, 8.268627], [2.893292, 2.909443, 16.541397], [-0.002086, -0.012187, 4.137157], [0.000519, 0.001034, 12.40294], [0.002697, 0.015968, 20.689483], [2.891388, 2.904668, 4.145177], [2.906519, 2.907034, 12.40294], [2.931687, 2.920788, 20.680005], [2.928138, 5.773356, 2.079196], [2.932224, 5.78613, 10.335592], [2.930014, 5.780421, 18.613322], [0.012619, 2.827054, 2.143199], [0.034254, 2.870113, 10.33546], [0.001329, 2.834103, 18.57184], [2.884726, 0.022661, 6.207448], [2.880813, 0.027937, 14.470289], [5.783369, 2.942535, 6.21038], [5.778783, 2.943954, 14.470421], [5.828343, 3.043959, 22.675523], [1.225428, 1.690816, 24.458929], [1.250128, 1.659763, 32.680652], [1.250603, 1.660321, 40.884645], [4.134323, 1.240771, 25.050812], [4.156128, 1.250027, 33.325742], [4.155697, 1.250359, 41.533714], [4.157863, 1.241914, 0.120502], [1.68362, 4.604029, 24.49852], [1.657776, 4.565763, 32.680652], [1.657739, 4.566874, 40.892016], [4.573391, 4.153989, 25.094786], [4.563776, 4.156027, 33.325742], [4.564625, 4.156736, 41.534947], [4.617079, 4.110997, 0.305576], [0.418346, 0.125476, 26.828358], [0.433953, 0.106435, 35.056091], [0.43327, 0.120437, 43.261762], [2.480707, 3.009691, 26.837178], [2.473951, 3.012435, 35.056091], [2.472319, 3.005459, 43.258958], [1.247058, 1.665758, 29.212314], [1.250128, 1.659763, 37.43153], [1.24379, 1.668273, 45.643793], [4.150404, 1.24927, 28.570737], [4.156128, 1.250027, 36.786441], [4.149806, 1.24439, 45.022156], [1.659899, 4.57315, 29.203282], [1.657776, 4.565763, 37.43153], [1.672507, 4.582572, 45.60786], [4.568015, 4.155794, 28.568247], [4.563776, 4.156027, 36.786441], [4.569214, 4.154723, 44.97795], [5.433211, 5.692443, 22.71277], [5.38289, 5.711539, 30.945172], [5.379951, 5.709355, 39.16188], [5.414015, 5.665848, 47.365926], [3.337226, 2.807775, 30.94672], [3.339952, 2.803355, 39.16188], [3.314249, 2.865392, 47.355545], [0.008448, -3e-06, 24.772846], [0.000952, 0.001895, 33.003197], [0.000943, 0.00346, 41.21121], [2.897783, 2.9132, 24.78411], [2.906952, 2.907895, 33.003197], [2.907632, 2.908393, 41.210567], [2.934181, 2.926675, -0.02144], [-0.000975, 0.00702, 28.88921], [0.000952, 0.001895, 37.108986], [0.00647, -0.002954, 45.310338], [2.908554, 2.91109, 28.891863], [2.906952, 2.907895, 37.108986], [2.901876, 2.914606, 45.30776], [2.939433, 5.64876, 26.824383], [2.942708, 5.645257, 35.056091], [2.942136, 5.64759, 43.267625], [5.780838, 2.743547, 26.828089], [5.777194, 2.739257, 35.056091], [5.779419, 2.738207, 43.262216], [2.884452, 0.146229, 22.716321], [2.870489, 0.171157, 30.943681], [2.871194, 0.170533, 39.16188], [2.886001, 0.176635, 47.362619], [0.036551, 3.078369, 30.94529], [0.036709, 3.076533, 39.16188], [0.027989, 3.063182, 47.39171]]}}, "run_times": ["r²SCAN relaxation of a strained layer in the DFT code, 4 runs (20 atoms): 45 to 171 s each on 16 vCPUs (AMD EPYC, Intel Xeon).", "r²SCAN bands and permittivity of a strained layer in the DFT code, 2 runs (20 atoms): 98 to 167 s each on 16 vCPUs (Intel Xeon).", "r²SCAN, HSE06, dielectric-dependent hybrid and spin–orbit levels of a strained layer in the DFT code, 2 runs (20 atoms): 159 to 235 s each on 16 vCPUs (AMD EPYC, Intel Xeon).", "r²SCAN relaxation of the superlattice (120 atoms): 351 s on 16 vCPUs (Intel Xeon)."]}